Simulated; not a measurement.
{"formula": "BaTiO3", "space_group": "P4mm", "property": "point defect", "of": {"defect": "Co on Ti's site"}, "method": {"name": "DD-RSH-CAM supercell at one k-point, with the atoms relaxed from where r²SCAN left them after a search in PBEsol, and corrected for its size", "program": "VASP 6.6.1, with our DFT code for the band gap and the permittivities, and pydefect 0.10.1 for the correction", "known_error": "Only four levels of V to Ni in semiconductors were checked, which were 0.5 eV from measured ones on average and up to 1.2; those tests had no relaxation in the hybrid. This method failed a later check on 3d metals on a host atom's site, though it would have passed without the cases in Ge. It missed 4 of 13 measured levels, and we allowed at most a fifth. With each missed one put at a band edge, it was off by 27% of the gap on average, and a guess of mid-gap by 28%. That leaves out 32 more, which it hadn't settled or hadn't been run for. Of the 8 in hosts other than Ge it missed 1, and was off by 19%, against that guess's 23%."}, "notes": ["Charges from +3 to −3 were calculated, in a supercell of 60 atoms whose images lie 9.8 Å apart. There, at one mean-value k-point, away from Γ, VASP relaxed 42 defect structures with PBEsol, and then, with r²SCAN, the best at each charge that the defect held. A relaxation stops, often at its first step in the second functional, once it is predicted to gain under 4 meV more in the first or 8 meV in the second, and that gain is counted. One that runs out of steps may have up to 50 meV left. The size correction (after Kumagai and Oba) uses a static permittivity taken as 21 to over 200 by axis. In our DFT code's perturbation theory with r²SCAN a polar vibration is imaginary, at 129i cm⁻¹, so the crystal has no static permittivity of its own, and that vibration is taken as real and very soft.", "The remaining notes are on the crystal's structure and ground state.", "The gap in r²SCAN is typically 20 to 30% too narrow, by our tests."], "caution": "Some of these results are doubtful; see the notes after them.", "structure": {"cell": {"a": 3.972, "c": 4.113}, "sites": [["Ba", "1a", 0, 0, 0], ["Ti", "1b", 0.5, 0.5, 0.4819], ["O", "1b", 0.5, 0.5, 0.0391], ["O", "2c", 0.5, 0, 0.5222]], "relaxed_in": "r²SCAN", "starting_structure": "a measured one from the Crystallography Open Database"}, "values": {"stable_charges": null, "transition_levels": null}, "ground_state": {"method": "r²SCAN", "program": "our DFT code", "energy_above_hull_meV_per_atom": 0, "magnetic_order": "none"}, "notes_on_the_results": {"notes": ["By its imaginary polar vibration the perfect crystal would distort at 0 K, and these numbers are for the undistorted form.", "VASP then relaxed the perfect cell and seven of the defect's structures in DD-RSH-CAM, on the same lattice. The perfect cell's atoms moved by up to 0.03 Å, which gained 0.13 eV, and the defect's structures were given the same moves beforehand. The valence-band top is the perfect cell's highest level, moved by r²SCAN's step from its k-point to the true top. The gap of 4.34 eV is DD-RSH-CAM's by our DFT code on r²SCAN's structure, plus the 0.06 eV by which relaxing widened it at the cell's k-point. DD-RSH-CAM's share of exact exchange falls from 100% at short range to 18% at long range, which is the inverse of the crystal's electronic permittivity, and is half way between at 0.3 Å. Where a band edge is made of d levels whose shell isn't full, DD-RSH-CAM's gap can be far too wide: by 1 to 3 eV in the monoxides from MnO to NiO (Liu et al., 2020, J. Phys.: Condens. Matter 32, 015502). In our tests it is 0.7 eV too wide in TiO₂, whose shell is empty, and in LiCoO₂, whose cobalt has no moment, it is 6.5 eV where HSE06 gives 4.2.", "With r²SCAN, VASP also ran the states that are stable or nearly so in a larger supercell, of 130 atoms whose images lie 12.6 Å apart, but at a charge of +2, a carrier that was held in the first cell didn't stay localised there. So they all keep the first cell's energies, of which that state's is less sure than usual.", "Its levels in DD-RSH-CAM aren't settled, since not every run finished soundly.", "Counting from the valence-band top, the study from r²SCAN's energies, in HSE06's gap of 3.3 eV, has (+2/+1) at 0.64 eV; (+1/0) at 0.95 eV; (0/−1) at 1.01 eV; (−1/−2) at 1.60 eV; (−2/−3) at 3.05 eV. That puts (+2/+1) 2.67 eV, (+1/0) 2.36 eV, (0/−1) 2.30 eV, (−1/−2) 1.72 eV and (−2/−3) 0.27 eV below HSE06's conduction-band bottom.", "These further numbers aren't settled. By DD-RSH-CAM's own states, at 0, −1, −2 and −3, (0/−1) lies 0.01 eV above the valence-band top, (−1/−2) lies 1.45 eV above the valence-band top and (−2/−3) lies 0.82 eV below the conduction-band bottom.", "Another form of this crystal is 2 meV per atom lower, so this one may be unstable to a distortion that this supercell can't hold.", "This defect has settled charges or levels only in r²SCAN, so no other functional confirms them."]}, "run_times": {"this_property": ["Our DFT code, r²SCAN DFPT permittivity and Born charges with their ground state (5 atoms, 250 k-points, further k-points of its own for the field's response): 17 s on 4 vCPUs (Intel Xeon).", "Our DFT code, RPA@r²SCAN dielectric matrix at one q-point with its ground state (5 atoms, 8 k-points, 582 empty bands, 150 eV screening cutoff): 5 s on 4 vCPUs (AMD EPYC).", "Our DFT code, DD-RSH-CAM single point (5 atoms, 128 k-points): 12 s on 16 vCPUs (AMD EPYC).", "Our DFT code, r²SCAN single point (5 atoms, 128 k-points): 5 s on 4 vCPUs (AMD EPYC).", "Our DFT code, HSE06 single point (5 atoms, 128 k-points): 11 s on 16 vCPUs (AMD EPYC).", "Our DFT code, r²SCAN single point with band energies (5 atoms, 250 k-points, bands at 4 k-points): 5 s on 4 vCPUs (AMD EPYC).", "Our DFT code, r²SCAN DFPT Γ-point phonons, permittivity and Born charges with their ground state (5 atoms, 250 k-points, further k-points of its own for the field's response): 31 s on 4 vCPUs (Intel Xeon).", "pydefect, finite-size charge corrections, 55 runs: 2 to 5 s each on 4 vCPUs, summing to 2.2 min.", "Its runs, timed or not, include those on the perfect crystal, and the semilocal search for the defect's structures."]}}